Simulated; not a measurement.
{"formula": "Cs2V4O9", "space_group": "P4_2/m", "property": "band gap and magnetic moments under pressure", "method": {"name": "r²SCAN+U (U = 1 eV on V), from cells of slightly less and more volume with the shape and atoms relaxed, at 0 K", "program": "dft", "known_error": "In our tests of r²SCAN on nine mostly stiff crystals without moments, the gap's dE/d ln V was on average 1.0 eV from the measured one and its dE/dP 7 meV per GPa, though a soft crystal's error per GPa can be many times that, and those tests say nothing of a magnet's slopes."}, "notes": ["The remaining notes are on the crystal's structure and ground state.", "r²SCAN+U can choose the wrong magnetic order, or give one to a crystal that really has none.", "A U can give moments to a compound with one d electron that really has none, as it does the metal SrVO₃, and VO₂, whose ions really pair."], "caution": "Some of these results are doubtful; see the notes after them.", "values": {"gap_slope_with_pressure_meV_per_GPa": -1.0, "gap_slope_with_log_volume_eV": 0.04, "least_direct_gap_slope_with_log_volume_eV": 0.04, "log_moment_slope_with_log_volume": 0.11, "hydrostatic_bulk_modulus_GPa": 41.5}, "structure": {"cell": {"a": 5.731, "c": 15.281}, "sites": [["Cs", "4j", 0.2516, 0.2707, 0], ["V", "8k", 0.1426, 0.2897, 0.2983], ["O", "2e", 0, 0, 0.25], ["O", "8k", 0.1849, 0.621, 0.2828], ["O", "8k", 0.2149, 0.2362, 0.3994]], "relaxed_in": "r²SCAN+U (U = 1 eV on V)", "starting_structure": "a calculated one from the Materials Project"}, "ground_state": {"method": "r²SCAN+U", "program": "dft", "energy_above_hull_meV_per_atom": 0, "band_gap_eV": 2.21, "magnetic_order": "antiferromagnetic", "kind_of_order_is_decided_in_this_method": false}, "notes_on_the_results": {"notes": ["With 2% less and more volume (steps of 0.02 in ln V), and the shape and atoms relaxed, in the same magnetic order, the pressure changes by +0.89 and −0.77 GPa, which is a bulk modulus of 41.5 GPa. Each 1% of volume changes a by 0.24% and c by 0.51%.", "The r²SCAN+U gap changes by −1 meV when squeezed and by 0 meV when stretched, so dE/d ln V is 0.04 eV and dE/dP is −1.0 meV per GPa.", "The gap stays direct, so the least direct gap has nearly the same slope.", "The integral of the spin density's size, which is 0.32 μB per atom, changes by −0.24% when squeezed and by +0.21% when stretched, so d ln m/d ln V is 0.11.", "A slope of under 1 eV in the volume is within the method's error, so even its sign is unsure.", "The remaining notes are on the crystal's structure and ground state.", "The magnetic order is undecided, since the lowest states are too close to rank with confidence."]}, "run_times": {"this_property": ["r²SCAN+U relaxation in a fixed cell, 7 runs (60 atoms, 75 k-points, spin-polarised): from 59 s (2 steps) to 2.5 min (5 steps) on 16 vCPUs (AMD EPYC), summing to 11 min.", "r²SCAN+U single point with band energies, 3 runs (60 atoms, 75 k-points, bands at 25 k-points, spin-polarised): 82 s to 1.9 min each on 16 vCPUs (AMD EPYC), summing to 4.7 min.", "Together these used 4.1 vCPU-hours."]}}